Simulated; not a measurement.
{"formula": "V3Sn", "space_group": "Pm-3n", "property": "phonon spectrum", "method": {"name": "harmonic phonons by finite displacements in r²SCAN", "program": "The DFT code for the forces and phonopy 4.13 for the interpolation, with our own scripts for the force constants and sums", "known_error": "In our tests on crystals that r²SCAN makes magnetic metals, the highest optical frequency at Γ, without any longitudinal shift, was typically 4% from the measured one and at worst 19% (12 crystals), but it gave a stable ferromagnet (hcp Co) a large imaginary mode in two programs."}, "notes": ["The force constants are from frozen waves at 4 distinct wavevectors, on a superlattice that is at least 10 Å across.", "Its magnetic state has less symmetry than its space group, as has any distortion that comes with it, which can split modes, and where it makes two kinds of one named point, the softer is listed.", "The electrons are smeared by 0.15 eV, which weakens any anomaly that comes from the Fermi surface.", "The sums over the modes are given whether or not the crystal survives to each temperature, and leave out anharmonicity, thermal expansion, the electrons' part and the spins' part.", "The k-points can move a metal's low modes far: in our tests a denser mesh raised one by half in one metal, and made a large imaginary one real in another.", "An instability that the Fermi surface causes between the calculated wavevectors could be missed, as could a weak one to a uniform strain.", "The Debye temperature is that of a Debye spectrum with the same mean frequency, and can lie far from the usual one, which rests on the sound waves.", "The dispersion's lines are in the reciprocal axes of the conventional cell, and run from Γ up to the wave that doubles the primitive cell. A point with * is interpolated, which is least sure for the lowest branches, and can make a real mode imaginary. The moments make some equivalent directions unlike. Each line is only one of those, and its indices don't say which.", "The values leave out spin–orbit coupling.", "The remaining notes are on the crystal's structure and ground state.", "r²SCAN can give a metal moments that are too large, or that the real one lacks, and can choose the wrong order.", "r²SCAN's large moments on V made several metals' volumes over 5% too large in our tests."], "caution": "Some of these results are doubtful; see the notes after them.", "structure": {"cell": {"a": 5.027}, "sites": [["V", "6c", 0.25, 0, 0.5], ["Sn", "2a", 0, 0, 0]], "relaxed_in": "r²SCAN", "starting_structure": "a measured one from the Crystallography Open Database"}, "values": {"has_imaginary_modes": false, "highest_frequency_cm-1": 267, "optical_frequencies_at_gamma_cm-1": [92, 101, 101, 182, 182, 189, 204, 209, 209, 219, 219, 225, 236, 236, 244, 248, 248, 250, 252, 254, 254], "frequencies_at_zone_boundary_cm-1": {"X": [79, 79, 83, 83, 157, 157, 173, 173, 192, 192, 202, 202, 222, 222, 224, 224, 237, 237, 255, 255, 256, 256, 260, 260], "M": [82, 94, 131, 135, 148, 159, 163, 193, 197, 201, 210, 211, 217, 221, 223, 223, 226, 233, 236, 245, 249, 250, 267, 267], "R": [133, 133, 133, 133, 135, 135, 200, 200, 200, 200, 217, 217, 225, 225, 225, 225, 230, 230, 242, 242, 242, 242, 248, 248]}, "dispersion_cm-1": {"(ζ, 0, 0)": {"ζ = 0": [0, 0, 0, 92, 101, 101, 182, 182, 189, 204, 209, 209, 219, 219, 225, 236, 236, 244, 248, 248, 250, 252, 254, 254], "ζ = 1/8*": [22, 26, 48, 93, 100, 107, 181, 183, 189, 205, 209, 212, 218, 221, 226, 231, 238, 243, 246, 248, 249, 252, 255, 258], "ζ = 1/4*": [43, 51, 92, 93, 97, 126, 178, 179, 197, 205, 207, 215, 217, 221, 224, 230, 231, 242, 249, 250, 252, 253, 257, 260], "ζ = 3/8*": [63, 70, 90, 91, 132, 148, 175, 175, 202, 202, 205, 205, 212, 221, 223, 232, 236, 237, 252, 253, 255, 257, 259, 261], "ζ = 1/2": [79, 79, 83, 83, 157, 157, 173, 173, 192, 192, 202, 202, 222, 222, 224, 224, 237, 237, 255, 255, 256, 256, 260, 260]}, "(ζ, ζ, 0)": {"ζ = 0": [0, 0, 0, 92, 101, 101, 182, 182, 189, 204, 209, 209, 219, 219, 225, 236, 236, 244, 248, 248, 250, 252, 254, 254], "ζ = 1/8*": [28, 37, 63, 96, 103, 107, 180, 184, 189, 205, 209, 212, 219, 219, 226, 229, 238, 242, 243, 247, 250, 252, 256, 260], "ζ = 1/4*": [56, 76, 96, 115, 120, 120, 173, 190, 195, 203, 207, 210, 213, 221, 226, 231, 233, 236, 244, 245, 253, 254, 259, 262], "ζ = 3/8*": [75, 95, 115, 130, 137, 153, 164, 198, 200, 203, 203, 208, 209, 219, 220, 227, 235, 235, 244, 247, 247, 251, 264, 266], "ζ = 1/2": [82, 94, 131, 135, 148, 159, 163, 193, 197, 201, 210, 211, 217, 221, 223, 223, 226, 233, 236, 245, 249, 250, 267, 267]}, "(ζ, ζ, ζ)": {"ζ = 0": [0, 0, 0, 92, 101, 101, 182, 182, 189, 204, 209, 209, 219, 219, 225, 236, 236, 244, 248, 248, 250, 252, 254, 254], "ζ = 1/8*": [43, 47, 72, 99, 106, 107, 182, 184, 187, 207, 208, 216, 216, 220, 225, 233, 236, 241, 243, 247, 249, 252, 257, 261], "ζ = 1/4*": [88, 91, 114, 118, 119, 124, 183, 189, 190, 204, 208, 212, 214, 222, 229, 231, 236, 238, 241, 244, 249, 254, 255, 262], "ζ = 3/8*": [119, 123, 125, 127, 132, 140, 193, 196, 202, 203, 210, 212, 213, 218, 223, 232, 237, 237, 240, 243, 246, 248, 252, 253], "ζ = 1/2": [133, 133, 133, 133, 135, 135, 200, 200, 200, 200, 217, 217, 225, 225, 225, 225, 230, 230, 242, 242, 242, 242, 248, 248]}}, "density_of_states": {"bin_width_cm-1": 20, "percent_of_modes": [0, 0, 1, 2, 6, 6, 6, 4, 4, 8, 19, 20, 20, 5]}, "mean_frequency_cm-1": 197, "mean_frequency_by_element_cm-1": {"V": 210, "Sn": 157}, "debye_temperature_of_the_mean_frequency_K": 377, "widest_gap_cm-1": 0, "zero_point_energy_meV_per_atom": 36.6, "vibrational_free_energy_meV_per_atom": {"50 K": 36, "100 K": 34, "200 K": 20, "298 K": -5, "600 K": -124, "1000 K": -340}, "vibrational_entropy_J_per_K_mol_atoms": {"50 K": 1.7, "100 K": 7.6, "200 K": 19.8, "298 K": 28.6, "600 K": 45.4, "1000 K": 57.9}, "isochoric_heat_capacity_J_per_K_mol_atoms": {"50 K": 4.3, "100 K": 13.4, "200 K": 21.0, "298 K": 23.0, "600 K": 24.5, "1000 K": 24.8}, "isochoric_specific_heat_at_298_K_J_per_g_K": 0.339, "mean_on_site_force_constant_N_per_m": {"V": 139, "Sn": 200}, "rms_displacement_along_one_axis_at_298_K_Å": {"V": 0.071, "Sn": 0.067}, "rms_displacement_along_one_axis_at_0_K_Å": {"V": 0.042, "Sn": 0.033}}, "measured": ["Measured: Debye temperature 347 K (A15).", "Measured: Debye temperature 360 K (A15).", "Measured: standard entropy 124.7 J/(mol K) (cubic, 298 K).", "Measured: standard entropy 124.7 J/(mol K), or 31.18 J/(K·mol of atoms) (cubic, 298 K)."], "ground_state": {"method": "r²SCAN", "program": "dft", "energy_above_hull_meV_per_atom": 0, "magnetic_order": "antiferromagnetic"}, "notes_on_the_results": {"notes": ["The zone's boundary is listed only where a wave doubles the cell. The softest mode there has 56% of its kinetic energy on Sn and 44% on V, and moves the atoms mostly across the wavevector. Sn moves furthest.", "The spectrum has no gap wider than 6 cm⁻¹.", "It's calculated as a metal, without LO–TO splitting, so if the real crystal has a gap, the top of each band of modes may be too low.", "The forces are those of its calculated antiferromagnetic order at 0 K.", "The remaining notes are on the crystal's structure and ground state.", "In its magnetic order, a distortion strains the crystal by up to 0.3% and shifts atoms by up to 0.04 Å, which is averaged out in the structure that is given.", "Spin–orbit coupling takes the ground state's density of states at the Fermi level from 0.18 to 0.30 per eV per atom."]}, "run_times": {"this_property": ["r²SCAN single point, 23 runs (spin-polarised): from 72 s (8 atoms, 864 k-points) to 7.9 min (16 atoms, 432 k-points) on 16 vCPUs, summing to 1.9 h.", "phonopy, phonon spectrum and thermal properties from given force constants (8 atoms): 2 s on 4 vCPUs (AMD EPYC).", "phonopy, phonon density of states from given force constants (8 atoms): 2 s on 4 vCPUs (AMD EPYC).", "phonopy, phonon dispersion from given force constants (8 atoms): 2 s on 4 vCPUs (AMD EPYC).", "Together these used 30 vCPU-hours."]}}